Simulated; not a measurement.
{"formula": "Au10Zn6Ga", "space_group": "P-31m", "property": "plasma frequency and Fermi velocity", "method": {"name": "r²SCAN", "program": "The DFT code and BoltzTraP2 26.3.1", "known_error": "In our tests on 28 metals, its plasma frequencies missed the measured ones by 13% in the median and were mostly too high, most of all in the magnets Fe and FeSn, at 1.7 and 2.6 times the measured."}, "notes": ["BoltzTraP2 interpolated the bands from 13500 irreducible k-points. The sums over the Fermi surface are at 300 K, without spin–orbit coupling. The plasma frequency is Drude's, unscreened. All electrons are taken to have one mean free path λ, which isn't calculated. Correlations that make electrons heavier are left out."], "values": {"plasma_frequency_eV": 6.63, "rms_fermi_velocity_1e5_m_per_s": 10.2, "resistivity_times_mean_free_path_1e-16_ohm_m2": 12.0, "lowest_plasma_frequency_eV": 6.51, "highest_plasma_frequency_eV": 6.88, "resistivity_times_mean_free_path_along_best_axis_1e-16_ohm_m2": 10.8, "resistivity_times_mean_free_path_along_worst_axis_1e-16_ohm_m2": 12.7}, "structure": {"cell": {"a": 7.684, "c": 5.472}, "sites": [["Au", "2c", "1/3", "2/3", 0], ["Au", "2d", "1/3", "2/3", 0.5], ["Au", "6k", 0.2737, 0, 0.3007], ["Zn", "6k", 0.3768, 0, 0.7876], ["Ga", "1a", 0, 0, 0]], "relaxed_in": "r²SCAN", "starting_structure": "a calculated one from the Alexandria database"}, "ground_state": {"method": "r²SCAN", "program": "dft", "energy_above_hull_meV_per_atom": 44, "magnetic_order": "none"}, "notes_on_the_results": {"notes": ["The plasma frequency is 6.51 eV in the ab plane and 6.88 along c, with a root mean square of 6.63. On their own k-mesh, these sums have 0.27 states per eV and atom at the Fermi level.", "The resistivity times λ is 12.7 × 10⁻¹⁶ Ω m² in the ab plane and 10.8 along c, with a harmonic mean of 12.0."]}, "run_times": {"this_property": ["r²SCAN single point with band energies, 36 runs (17 atoms, 175 k-points): from 17 s (bands at 44 k-points) to 1.8 min (bands at 794 k-points) on 16 vCPUs, summing to 42 min.", "BoltzTraP2, band interpolation and Boltzmann transport, 5 runs (17 atoms, 6 bands): from 7 s (44 irreducible k-points) to 23 s (1,688 irreducible k-points) on 4 vCPUs (AMD EPYC), summing to 62 s.", "BoltzTraP2, band interpolation and Boltzmann transport, 2 runs (17 atoms, 6 bands): 2.3 min (4,631 irreducible k-points) and 14 min (13,500 irreducible k-points) on 32 vCPUs.", "Together these used 20 vCPU-hours."]}}